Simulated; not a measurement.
{"formula": "La6Pt2In", "space_group": "C2/m", "property": "plasma frequency and Fermi velocity", "method": {"name": "r²SCAN", "program": "The DFT code and BoltzTraP2 26.3.1", "known_error": "In our tests on 28 metals, its plasma frequencies missed the measured ones by 13% in the median and were mostly too high, most of all in the magnets Fe and FeSn, at 1.7 and 2.6 times the measured."}, "notes": ["BoltzTraP2 interpolated the bands from 1573 irreducible k-points. The sums over the Fermi surface are at 300 K, without spin–orbit coupling. The plasma frequency is Drude's, unscreened. All electrons are taken to have one mean free path λ, which isn't calculated. Correlations that make electrons heavier are left out."], "structure": {"cell": {"a": 10.875, "b": 5.237, "c": 9.469, "beta": 94.59}, "sites": [["La", "4i", 0.069, 0, 0.3565], ["La", "4i", 0.3078, 0, 0.8984], ["La", "4i", 0.3894, 0, 0.3358], ["Pt", "4i", 0.2604, 0, 0.6101], ["In", "2a", 0, 0, 0]], "relaxed_in": "r²SCAN", "starting_structure": "a calculated one from the Alexandria database"}, "values": {"plasma_frequency_eV": 2.55, "rms_fermi_velocity_1e5_m_per_s": 2.95, "resistivity_times_mean_free_path_1e-16_ohm_m2": 23.7, "lowest_plasma_frequency_eV": 2.38, "highest_plasma_frequency_eV": 2.77, "resistivity_times_mean_free_path_along_best_axis_1e-16_ohm_m2": 20.3, "resistivity_times_mean_free_path_along_worst_axis_1e-16_ohm_m2": 26.7}, "ground_state": {"method": "r²SCAN", "program": "dft", "energy_above_hull_meV_per_atom": 82, "magnetic_order": "none"}, "notes_on_the_results": {"notes": ["The plasma frequency is 2.77 eV along b, 2.51 at 10° from c and 2.38 at 10° from the normal to the bc plane, with a root mean square of 2.55. On their own k-mesh, these sums have 0.86 states per eV and atom at the Fermi level.", "The resistivity times λ is 20.3 × 10⁻¹⁶ Ω m² along b, 25.0 at 22° from c and 26.7 at 17° from [101], with a harmonic mean of 23.7."]}, "run_times": {"this_property": ["r²SCAN single point with band energies, 7 runs (9 atoms, 180 k-points): from 14 s (bands at 320 k-points) to 54 s (bands at 580 k-points) on 16 vCPUs, summing to 3.3 min.", "BoltzTraP2, band interpolation and Boltzmann transport, 4 runs (9 atoms, 7 bands): from 4 s (86 irreducible k-points) to 15 s (1,573 irreducible k-points) on 4 vCPUs (AMD EPYC), summing to 28 s.", "Together these used 55 vCPU-minutes."]}}